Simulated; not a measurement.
{"formula": "CaYB12", "space_group": "P4/mmm", "property": "plasma frequency and Fermi velocity", "method": {"name": "r²SCAN", "program": "The DFT code and BoltzTraP2 26.3.1", "known_error": "In our tests on 28 metals, its plasma frequencies missed the measured ones by 13% in the median and were mostly too high, most of all in the magnets Fe and FeSn, at 1.7 and 2.6 times the measured."}, "notes": ["BoltzTraP2 interpolated the bands from 147 irreducible k-points. The sums over the Fermi surface are at 300 K, without spin–orbit coupling. The plasma frequency is Drude's, unscreened. All electrons are taken to have one mean free path λ, which isn't calculated. Correlations that make electrons heavier are left out."], "values": {"plasma_frequency_eV": 3.89, "rms_fermi_velocity_1e5_m_per_s": 8.78, "resistivity_times_mean_free_path_1e-16_ohm_m2": 29.1, "lowest_plasma_frequency_eV": 3.31, "highest_plasma_frequency_eV": 4.15, "resistivity_times_mean_free_path_along_best_axis_1e-16_ohm_m2": 25.6, "resistivity_times_mean_free_path_along_worst_axis_1e-16_ohm_m2": 40.2}, "structure": {"cell": {"a": 4.108, "c": 8.226}, "sites": [["Ca", "1a", 0, 0, 0], ["Y", "1b", 0, 0, 0.5], ["B", "2h", 0.5, 0.5, 0.101], ["B", "2h", 0.5, 0.5, 0.4007], ["B", "8t", 0.2002, 0.5, 0.2513]], "relaxed_in": "r²SCAN", "starting_structure": "a calculated one, made by putting other elements into a structure from the Materials Project or the Crystallography Open Database and relaxing it with the learned potential PET-OMat"}, "ground_state": {"method": "r²SCAN", "program": "dft", "energy_above_hull_meV_per_atom": 0, "magnetic_order": "none"}, "notes_on_the_results": {"notes": ["The plasma frequency is 4.15 eV in the ab plane and 3.31 along c, with a root mean square of 3.89. On their own k-mesh, these sums have 0.075 states per eV and atom at the Fermi level.", "The resistivity times λ is 25.6 × 10⁻¹⁶ Ω m² in the ab plane and 40.2 along c, with a harmonic mean of 29.1."]}, "run_times": {"this_property": ["r²SCAN single point with band energies (14 atoms, 300 k-points, bands at 65 k-points): 15 s on 4 vCPUs (AMD EPYC).", "r²SCAN single point with band energies, 2 runs (14 atoms, 300 k-points): 6 s (bands at 147 k-points) and 9 s (bands at 320 k-points) on 16 vCPUs (AMD EPYC).", "BoltzTraP2, band interpolation and Boltzmann transport, 2 runs (14 atoms, 2 bands): 7 s (147 irreducible k-points) and 9 s (65 irreducible k-points) on 4 vCPUs (Intel Xeon).", "Together these used 6.1 vCPU-minutes."]}}